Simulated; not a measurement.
{"material": "amorphous Ge₃₆Sn₅Te₅₉", "nominal_atomic_percent": {"Ge": 36.0, "Sn": 5.0, "Te": 59.0}, "how_its_cells_were_made": "A learned potential (a NEP) cooled 6 melts of about 100 atoms (starting temperature 1200 K) at 0.7 to 2.1 K/ps, under 0.3 GPa, and another, PET-MAD, annealed them. VASP, in r²SCAN+rVV10 without spin, then relaxed each glass's atoms and volume at 0 K. The melts were cooled under a load, which was chosen to bring six trial glasses near their measured densities. So fast a quench leaves more disorder than a real glass has, and the composition may really crystallise or unmix.", "remarks": ["Some of these results are doubtful; see the notes after them."], "cell": "Number 3 of 5. One cell's values scatter about the glass's.", "atoms_in_the_cell": {"Ge": 36, "Sn": 5, "Te": 59}, "structure": {"method": "A learned potential's quench, last relaxed in r²SCAN+rVV10 by our DFT code.", "cubic_cell_side_angstrom": 14.71, "positions_angstrom": {"Ge": [[9.11, 7.5, 6.06], [4.38, 6.04, 11.2], [0.03, 3.49, 7.41], [11.39, 5.66, 0.8], [11.76, 0.87, 5.29], [10.47, 6.81, 10.31], [8.45, 13.07, 4.0], [1.03, 6.24, 0.58], [5.89, 9.12, 1.53], [11.26, 3.95, 7.62], [0.58, 3.75, 3.01], [14.06, 12.31, 5.03], [1.44, 0.16, 9.51], [4.81, 3.94, 4.33], [5.92, 10.85, 5.75], [6.07, 12.07, 13.28], [6.92, 8.65, 11.8], [8.04, 4.39, 2.33], [12.98, 13.31, 13.03], [4.97, 13.97, 9.95], [0.78, 14.56, 1.98], [4.24, 5.65, 2.5], [7.95, 13.47, 14.45], [1.89, 13.26, 13.52], [2.35, 9.97, 5.88], [8.25, 0.91, 11.55], [4.0, 6.75, 7.49], [13.91, 9.98, 12.27], [12.31, 10.12, 8.63], [8.21, 2.39, 5.24], [11.95, 13.75, 2.03], [7.54, 4.52, 10.56], [1.35, 8.8, 9.3], [12.15, 9.43, 1.03], [9.96, 11.05, 4.52], [4.32, 1.84, 7.47]], "Sn": [[2.63, 2.66, 12.23], [12.32, 1.29, 9.88], [12.57, 2.55, 13.69], [4.38, 14.17, 4.05], [2.82, 9.69, 11.95]], "Te": [[6.45, 6.24, 1.15], [3.19, 8.01, 2.41], [5.84, 11.56, 10.61], [0.53, 12.0, 11.2], [7.39, 9.47, 3.81], [7.67, 10.01, 14.06], [9.2, 5.59, 8.12], [14.23, 0.71, 7.66], [9.85, 9.49, 9.84], [13.05, 4.28, 9.49], [12.25, 8.28, 6.58], [8.14, 9.54, 7.64], [13.81, 1.9, 1.66], [10.03, 7.75, 1.44], [6.19, 4.27, 6.53], [0.81, 8.92, 13.98], [7.14, 1.29, 13.92], [11.02, 14.64, 14.33], [14.4, 0.97, 12.03], [3.47, 13.85, 7.76], [2.78, 2.58, 5.22], [9.69, 3.67, 0.41], [2.66, 3.97, 1.13], [6.02, 6.85, 9.34], [2.11, 6.2, 9.83], [6.85, 13.51, 6.01], [3.86, 0.01, 12.22], [6.65, 1.22, 9.43], [9.72, 0.61, 3.39], [8.53, 6.48, 12.28], [9.11, 13.16, 11.03], [11.65, 12.82, 5.95], [3.92, 9.48, 7.88], [3.64, 11.28, 14.26], [6.46, 6.97, 5.34], [6.29, 2.42, 2.7], [14.35, 12.39, 0.84], [12.34, 6.33, 13.16], [11.6, 10.58, 13.26], [11.85, 13.04, 10.55], [0.74, 14.49, 4.59], [9.62, 4.58, 4.36], [14.7, 4.88, 13.15], [2.43, 2.72, 9.33], [1.57, 7.6, 4.94], [14.48, 10.59, 3.16], [13.43, 8.3, 10.35], [9.91, 2.87, 11.3], [10.08, 1.54, 7.37], [10.49, 11.43, 1.88], [14.7, 7.13, 7.31], [6.55, 12.94, 2.09], [13.6, 5.89, 2.38], [5.32, 3.92, 12.41], [12.75, 4.1, 5.53], [4.68, 7.74, 13.15], [3.18, 0.13, 1.13], [0.49, 11.29, 7.13], [3.76, 11.21, 4.03]]}}, "density": {"method": "The volume that VASP's r²SCAN+rVV10 gave after the learned potential's quench.", "known_error": "It was about 4% under the measured density in 32 chalcogenide glasses and films.", "g_per_cm3": 5.6}, "thermal_conductivity": {"method": "Calculated by the harmonic theory of Allen and Feldman, in r²SCAN+rVV10 without spin, by our plane-wave PAW DFT code. That relaxed the cell's atoms again at its volume, to 0.003 eV/Å, and found its force constants by perturbation theory, at 300 eV and Γ. They were interpolated to 4×4×4 wavevectors, with the long-ranged forces of the Born charges. A mode's diffusivity sums its couplings to the others by the heat flux, and we gave that sum's delta function a Gaussian's standard deviation of 0.29 meV, which is four spacings of the lower half of the modes. The modes have Bose–Einstein statistics, and the structure is frozen at every temperature. Anharmonicity, the long free paths of sound waves, any electrons' heat and a film's interfaces are left out.", "known_error": "It usually reads low, and it failed its check on changes. For about 35 chalcogenide glasses and films at room temperature, it gave a median of about 0.75 of the measured value, and 0.6 to 1.15 for eight in ten. Most bulk selenides read about 0.7, as did Ge₂Sb₂Te₅, the best-measured film, while one laboratory's films and two Te-rich glasses mostly read high. It followed the changes among bulk Ge–Ga–Se glasses, but among like tellurides it did worse than assuming none. Other temperatures are unchecked, and many such glasses soften or crystallise below 600 K.", "cautions": ["Some of these results are doubtful; see the notes after them."], "at_300_k_w_per_m_k": 0.17, "along_x_y_and_z_at_300_k_w_per_m_k": [0.188, 0.174, 0.147], "by_temperature_w_per_m_k": {"100 K": 0.159, "150 K": 0.165, "200 K": 0.168, "250 K": 0.169, "300 K": 0.17, "400 K": 0.17, "500 K": 0.171, "600 K": 0.171}, "notes_on_the_results": {"cautions": ["In this cell, some interpolated modes away from Γ are imaginary, and are left out.", "In this cell, halving or doubling the Gaussian changes the value at 300 K by 14%.", "In this cell, halving or doubling the Gaussian changes the value at 100 K by 15%."]}}, "dielectric_response": {"method": "Perturbation theory in r²SCAN+rVV10 by our DFT code, on one shifted k-point, with the ions' part from the harmonic modes at Γ. One soft mode can dominate that part in a cell.", "known_error": "These weren't checked against measurements, and defect levels in a quenched cell's gap can inflate them. In 99 chalcogenide cells the electronic constant was a median 6% above that of a method in VASP, and the static one 9%. In this cell, the program warned that the k-points may be too few for this response.", "electronic_dielectric_constant": 20.6, "static_dielectric_constant": 50.3, "mean_born_charges_e": {"Ge": 2.47, "Sn": 3.33, "Te": -1.79}}, "notes_on_the_results": {"remarks": ["1 of the 6 melts showed Bragg peaks at first, and ended amorphous only when cooled again, faster.", "1 of the 6 melts ended with crystallites or stacked layers, and is left out."]}, "run_times": ["r²SCAN+rVV10 relaxation, perturbation theory with a field and Allen–Feldman sums in our DFT code (100 atoms): 1,114 s on 16 vCPUs (AMD EPYC)."]}